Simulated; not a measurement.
{"property": "core-level binding energies and their shifts (XPS)", "surface": "amorphous HfO₂ with 6.7 F per nm²", "species": "GaMe3 (trimethylgallium), adsorbed whole. 1 of its C is bonded to 1 Hf of the surface; its Ga is bonded to 1 O of the surface.", "structure_from": "r²SCAN+rVV10 in our DFT code relaxed it, after a search with a learned potential. It's the lowest structure found in which the adsorbate stays whole, and its reactions, which may lead lower, weren't searched for. In that functional it lies at -1.27 eV from the clean slab and the free adsorbate.", "series": ["Core levels after adsorption of the compounds MMe3 on amorphous HfO₂ with 6.7 F per nm², changing the central atom M", "Core levels after adsorption of GaMe3 on amorphous HfO₂, changing how the surface is ended"], "slab": "The slab was cut from a glass that the learned potential PET-MAD-S 1.6 quenched from the melt, and that r²SCAN+rVV10 relaxed to zero stress. Its lower part is held, and carries three split water molecules. That potential placed the water, and annealed the slab, and r²SCAN+rVV10 then chose among several forms. The top's F atoms took the places of the hydroxyls from four split water molecules. Here its cell has 55 O, 28 Hf, 8 F, 15 H, Ga and 3 C in all, on 1.19 nm², which makes 0.84 of the added species per nm². This is one patch of 1.2 nm² of one glass, whose sites differ from each other and from other patches'. The clean face is metastable, as a rearranged form of a slab of 97 atoms lies about 0.3 eV lower in r²SCAN+rVV10.", "definition": "A binding energy is the energy that takes one electron out of that atom's core shell, with the other electrons relaxed and the nuclei held, as in the main line of an X-ray photoelectron spectrum (XPS). It counts from the clean face's vacuum level, with the substrate's own lines held where they are on the clean face, as spectra are aligned in practice. A measured spectrum counts from the sample's Fermi level, and so lies several eV lower, so it's the distances between the lines here, the substrate's included, that compare with one. A shift is this line less the other, so that a positive one is a higher binding energy. Its initial-state part is the change in the depth of the shell's Kohn–Sham level without a hole, and its final-state part is the rest, which is negative where the hole is better screened. Satellites, multiplets and vibrations are left out.", "method": "Plane-wave PAW DFT in VASP 6.6.1, in r²SCAN, HSE06 and PBEsol, all on that one structure, with a cutoff of 450 eV, real-space projectors, Gaussian smearing of 0.05 eV, the Γ point, and the Coulomb kernel cut off across the vacuum. The PAW files are O, Hf_sv_GW, F, H, Ga_d and C. Each energy is the difference of two self-consistent total energies, with and without the hole (ΔSCF). The hole is spherical and has no spin, and the rest of the core is frozen. The runs have no spin. The electron leaves the slab. Our own classical correction turns the thin slab, with a hole in every cell, into a thick solid with one hole. It treats the hole as a charge in a layered dielectric (after Komsa and Pasquarello, Phys. Rev. Lett. 110, 095505, 2013), whose permittivity is the slab's own answer to a field in r²SCAN. With a hole the bands' fillings are held, with few or no empty bands, so VASP's warnings of too few bands and of their order are expected. The energy is minimised until a step gains under 3 meV, or for at most 16 steps (twice, if those still gain over 30), in PBEsol from the ground state's orbitals, and then in each other functional from the last one's. That aims at the state which grows out of the ground state, though where the hole pulls an empty level down, electrons can drift into it. Charges are Bader's, from critic2, and count the hole's own. They're only a rough guide to a shift, since a hole makes its atom's basin swell, and the border between two atoms of one element moves easily. So a species' gain of Bader electrons overstates what the hole draws from the slab, most of all where its atom is bonded to the surface. A bond here is a distance within about 0.4 Å of the sum of two covalent radii.", "scale": "The calculation gives only differences, so each functional is made to match one measured line of each element, which no shift depends on: Ga 2p3/2 at 1116.4 eV from the Fermi level in gallium (as given by the X-Ray Data Booklet), with HSE06 made to match r²SCAN on GaMe3 gas instead; C 1s at 290.84 eV in CH4 gas (as given by Wang and Chong, 2025); Hf 4f7/2 at 14.2 eV from the Fermi level in hafnium (as given by the X-Ray Data Booklet), with HSE06 made to match r²SCAN on HfCl4 gas instead; O 1s at 539.9 eV in H2O gas (as given by Ozaki et al., 2016). ", "known_errors": "Our lab check was on OH, water and small molecules on oxides, half of them on TiO₂. r²SCAN missed 14 measured shifts between two lines of one element in one sample by 0.30 eV on average, or 11% of their mean size (HSE06 by 0.31 eV and PBEsol by 0.29 eV), and by 1.1 at most, and had the right sign in 14 of the 14 of 0.2 eV or more. It missed 4 distances between lines of unlike elements by 0.34 eV on average, or 0.16% (HSE06 by 0.26 eV and PBEsol by 0.53 eV), and by 0.5 at most. That met our own marks. It had no case like this one, with such a species on this sort of substrate, so these values' errors may be larger. A transition metal's own line in a compound is less sure: r²SCAN missed 6 measured shifts of Ti, Cr, Fe and Co between gases by 0.45 eV on average, or 18% (HSE06 by 0.30 eV). The scale of Ga and Hf is set in a metallic crystal, and carries over to other materials less well. On such scales r²SCAN's binding energies of gases were off from measurements by -0.1 to +0.1 eV for Sn, -1.2 to -0.3 eV for Ti, -1.1 to -0.3 eV for Cr, +0.3 to +0.4 eV for Fe and +0.2 to +0.9 eV for Co (at most 0.3%), and no other element was tested. A distance between such a line and another element's has that error too, and shifts between like compounds should be surer. On the molecules by which we chose the PAW files, r²SCAN's shifts differed on average from those of all-electron PySCF, whose whole core relaxes, by 0.04 eV for Ga (2%; 4 molecules; 0.29 eV in the final-state part alone), 0.05 eV for C (1%; 10 molecules; 0.03 eV in the final-state part alone), 0.04 eV for Hf (2%; 3 molecules; 0.25 eV in the final-state part alone) and 0.03 eV for O (2%; 8 molecules; 0.05 eV in the final-state part alone). In tests on a few insulators and semiconductors, a line moved by 0.03 eV on average and 0.16 at most with the holes twice as far apart, at the same coverage (21 holes, in PBEsol); by 0.03 eV on average and 0.10 at most with a thicker slab (9 holes, in PBEsol); by 0.01 eV on average and 0.08 at most with a finer k-mesh (15 holes, in PBEsol); by 0.03 eV on average and 0.13 at most with a cutoff of 600 eV and exact projectors (9 holes, in r²SCAN). Between our thin slabs of one compound, the distance of the substrate's own lines from each other varies by up to about 0.4 eV (0.7 in SrTiO₃). No shift of a surface species from a free molecule was checked against measurements, and such a one also has the error of the face's vacuum level. The lines are for this coverage, and include the field of the species in the other cells. In three PBEsol tests outside metals, a quarter of the coverage moved a line by 0.14 to 0.37 eV, or 14 to 27% of the species' change to the vacuum level. A line also depends on its structure: bonds 0.02 Å shorter moved one molecule's Hf 4f by 0.22 eV.", "substrate": {"about": "Its own lines are of a hole on one atom near the clean slab's middle, which is only 7 Å under its outermost atoms, moved by their initial-state shifts to the mean of that element's atoms there.", "binding_energy_eV": {"Hf 4f7/2": {"r²SCAN": 21.88, "HSE06": 21.89, "PBEsol": 21.55}, "O 1s": {"r²SCAN": 535.63, "HSE06": 535.63, "PBEsol": 535.78}}, "standard_deviation_of_those_atoms'_levels_in_r²SCAN_eV": {"Hf": 0.26, "O": 0.31}, "electronic_permittivity_in_the_slab's_middle_in_r²SCAN": 4.3, "change_of_the_vacuum_level_from_the_clean_face's_in_r²SCAN_eV": -0.16}, "lines": [{"line": "Ga 2p3/2", "atom": "Ga1", "which_is": "Ga in GaMe3, bonded to 3 C, and to O of the surface", "atoms_like_it_with_itself": 1, "bond_lengths_ang": {"C": [1.94, 1.99, 2.04], "surface O": [2.12]}, "height_over_the_clean_face's_outermost_heavy_atom_ang": -1.1, "binding_energy_eV": {"r²SCAN": 1122.38, "HSE06": 1122.4, "PBEsol": 1122.23}, "shifts": [{"from": "free GaMe3's Ga bonded to 3 C", "eV": {"r²SCAN": -0.78, "HSE06": -0.75, "PBEsol": -0.85}, "initial-state_part_in_r²SCAN_eV": 0.58, "final-state_part_in_r²SCAN_eV": -1.36}], "in_r²SCAN": {"bader_charge_without_and_with_the_hole_e": [1.29, 1.57], "species'_gain_of_bader_electrons_with_the_hole": 0.18, "correction_for_the_hole's_images_already_included_eV": 2.71}}, {"line": "C 1s", "atom": "C2", "which_is": "C in GaMe3, bonded to 3 H and Ga, and to Hf of the surface", "atoms_like_it_with_itself": 1, "bond_lengths_ang": {"H": [1.09, 1.1, 1.1], "Ga": [2.04], "surface Hf": [2.73]}, "height_over_the_clean_face's_outermost_heavy_atom_ang": -1.2, "binding_energy_eV": {"r²SCAN": 289.37, "HSE06": 289.44, "PBEsol": 289.4}, "shifts": [{"from": "free GaMe3's C bonded to 3 H and Ga", "eV": {"r²SCAN": -0.2, "HSE06": -0.16, "PBEsol": -0.27}, "initial-state_part_in_r²SCAN_eV": 1.19, "final-state_part_in_r²SCAN_eV": -1.39}], "in_r²SCAN": {"bader_charge_without_and_with_the_hole_e": [-0.49, -1.24], "species'_gain_of_bader_electrons_with_the_hole": 0.15, "correction_for_the_hole's_images_already_included_eV": 2.67}}, {"line": "C 1s", "atom": "C3", "which_is": "C in GaMe3, bonded to 3 H and Ga", "atoms_like_it_with_itself": 1, "bond_lengths_ang": {"H": [1.09, 1.09, 1.09], "Ga": [1.94]}, "height_over_the_clean_face's_outermost_heavy_atom_ang": -0.3, "binding_energy_eV": {"r²SCAN": 288.77, "HSE06": 288.78, "PBEsol": 288.83}, "shifts": [{"from": "free GaMe3's C bonded to 3 H and Ga", "eV": {"r²SCAN": -0.81, "HSE06": -0.81, "PBEsol": -0.84}, "initial-state_part_in_r²SCAN_eV": 0.34, "final-state_part_in_r²SCAN_eV": -1.15}], "in_r²SCAN": {"bader_charge_without_and_with_the_hole_e": [-0.42, -1.22], "species'_gain_of_bader_electrons_with_the_hole": 0.12, "correction_for_the_hole's_images_already_included_eV": 2.81}}, {"line": "C 1s", "atom": "C4", "which_is": "C in GaMe3, bonded to 3 H and Ga", "atoms_like_it_with_itself": 1, "bond_lengths_ang": {"H": [1.09, 1.09, 1.09], "Ga": [1.99]}, "height_over_the_clean_face's_outermost_heavy_atom_ang": -0.7, "binding_energy_eV": {"r²SCAN": 289.18, "HSE06": 289.21, "PBEsol": 289.2}, "shifts": [{"from": "free GaMe3's C bonded to 3 H and Ga", "eV": {"r²SCAN": -0.4, "HSE06": -0.38, "PBEsol": -0.47}, "initial-state_part_in_r²SCAN_eV": 0.88, "final-state_part_in_r²SCAN_eV": -1.28}], "in_r²SCAN": {"bader_charge_without_and_with_the_hole_e": [-0.42, -1.25], "species'_gain_of_bader_electrons_with_the_hole": 0.12, "correction_for_the_hole's_images_already_included_eV": 2.76}}, {"line": "Hf 4f7/2", "atom": "Hf5", "which_is": "surface Hf bonded to 5 O and F, and to C of the species", "atoms_like_it_with_itself": 1, "bond_lengths_ang": {"O": [1.98, 2.02, 2.14, 2.2, 2.57], "F": [2.11], "species C": [2.73]}, "height_over_the_clean_face's_outermost_heavy_atom_ang": -3.3, "binding_energy_eV": {"r²SCAN": 22.66, "HSE06": 22.71, "PBEsol": 22.26}, "shifts": [{"from": "the substrate's own line", "eV": {"r²SCAN": 0.78, "HSE06": 0.82, "PBEsol": 0.7}, "initial-state_part_in_r²SCAN_eV": 0.8, "final-state_part_in_r²SCAN_eV": -0.02}], "in_r²SCAN": {"bader_charge_without_and_with_the_hole_e": [2.62, 2.72], "correction_for_the_hole's_images_already_included_eV": 2.41}}, {"line": "O 1s", "atom": "O6", "which_is": "surface O bonded to 3 Hf, and to Ga of the species", "atoms_like_it_with_itself": 1, "bond_lengths_ang": {"Hf": [2.13, 2.16, 2.2], "species Ga": [2.12]}, "height_over_the_clean_face's_outermost_heavy_atom_ang": -3.2, "binding_energy_eV": {"r²SCAN": 536.27, "HSE06": 536.3, "PBEsol": 536.38}, "shifts": [{"from": "the substrate's own line", "eV": {"r²SCAN": 0.64, "HSE06": 0.67, "PBEsol": 0.6}, "initial-state_part_in_r²SCAN_eV": 0.64, "final-state_part_in_r²SCAN_eV": 0.0}], "in_r²SCAN": {"bader_charge_without_and_with_the_hole_e": [-1.35, -0.83], "correction_for_the_hole's_images_already_included_eV": 2.44}}], "agreement_of_the_functionals": {"shifts_whose_sign_they_agree_on": 6, "shifts_whose_sign_they_disagree_on": 0, "their_mean_span": "0.09 eV, or 14% of the shifts' mean size"}, "clean_face's_top_atoms'_binding_energies_in_r²SCAN_eV": ["Hf bonded to 5 O and F, 3.2 Å deep: 22.53", "O bonded to 3 Hf, 2.7 Å deep: 535.73", "Hf bonded to 6 O and F, 3.5 Å deep: 22.35", "Hf bonded to 5 F and O, 1.8 Å deep: 23.44", "Hf bonded to 3 O and 4 F, 2.7 Å deep: 22.87", "Hf bonded to 4 O and 2 F, 3.4 Å deep: 22.77"], "structure": {"about": "In Å, with z along the outward normal. The atoms with lines are numbered, and the rest of the species and the slab's nearest atoms follow.", "cell_ang": [[11.045, 0.0, 0.0], [-0.301, 10.819, 0.0], [0.0, 0.0, 24.0]], "atoms": ["Ga1 0.00 0.00 0.00", "C2 -0.98 1.78 -0.12", "C3 1.77 0.22 0.76", "C4 -1.13 -1.58 0.44", "Hf5 -1.97 0.37 -2.23", "O6 0.13 -0.26 -2.10", "H -0.58 -2.51 0.24", "H -2.11 -1.64 -0.03", "H -1.30 -1.54 1.52", "H -1.91 2.12 -0.59", "H -0.23 2.53 -0.39", "H -1.20 1.92 0.95", "H 1.67 0.44 1.82", "H 2.36 -0.69 0.66", "H 2.33 1.03 0.29", "O -2.74 -0.32 -3.92", "O -0.94 1.80 -3.20", "F -3.55 0.23 -0.84", "Hf 0.70 -2.21 -2.77", "O -3.34 1.98 -2.54", "Hf 1.00 1.11 -3.53", "O -1.51 -2.13 -2.62", "O 2.01 -0.88 -3.79", "F -6.87 2.66 -0.65", "O 0.07 -3.98 -1.90", "O 2.56 -2.18 -1.66", "F -6.41 0.03 -0.90", "O 2.84 1.22 -2.50", "F -4.53 3.54 -0.72", "O 0.21 0.22 -5.24", "F -3.93 -3.64 -1.72", "Hf -1.93 -4.18 -2.27", "O 1.27 3.18 -3.28", "Hf -2.34 3.23 -3.92", "Hf -5.13 1.63 -1.59", "O -5.33 0.19 -3.00", "O -1.11 -6.05 -2.77", "Hf -2.04 -2.05 -4.76", "O -2.88 1.86 -5.32"]}, "run_times": ["the ground state of a slab in VASP, in PBEsol and then r²SCAN and then HSE06, with its answer to a field (110 atoms): 2,853 s on 16 vCPUs (Intel Xeon).", "a core hole of a slab in VASP, in PBEsol and then r²SCAN and then HSE06, 6 runs (110 atoms): 1,031 to 2,264 s each on 16 vCPUs (AMD EPYC, Intel Xeon)."]}